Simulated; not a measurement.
{"formula": "Pd8AuGa2", "space_group": "Immm", "property": "plasma frequency and Fermi velocity", "method": {"name": "r²SCAN", "program": "The DFT code and BoltzTraP2 26.3.1", "known_error": "In our tests on 28 metals, its plasma frequencies missed the measured ones by 13% in the median and were mostly too high, most of all in the magnets Fe and FeSn, at 1.7 and 2.6 times the measured."}, "notes": ["BoltzTraP2 interpolated the bands from 1513 irreducible k-points. The sums over the Fermi surface are at 300 K, without spin–orbit coupling. The plasma frequency is Drude's, unscreened. All electrons are taken to have one mean free path λ, which isn't calculated. Correlations that make electrons heavier are left out."], "structure": {"cell": {"a": 4.047, "b": 6.912, "c": 12.071}, "sites": [["Pd", "4g", 0, 0.3048, 0], ["Pd", "4i", 0, 0, 0.1529], ["Pd", "8l", 0, 0.2186, 0.339], ["Au", "2b", 0, 0.5, 0.5], ["Ga", "4j", 0.5, 0, 0.3088]], "relaxed_in": "r²SCAN", "starting_structure": "a calculated one from the Alexandria database"}, "values": {"plasma_frequency_eV": 4.04, "rms_fermi_velocity_1e5_m_per_s": 5.01, "resistivity_times_mean_free_path_1e-16_ohm_m2": 16.8, "lowest_plasma_frequency_eV": 3.88, "highest_plasma_frequency_eV": 4.21, "resistivity_times_mean_free_path_along_best_axis_1e-16_ohm_m2": 15.1, "resistivity_times_mean_free_path_along_worst_axis_1e-16_ohm_m2": 18.7}, "ground_state": {"method": "r²SCAN", "program": "dft", "energy_above_hull_meV_per_atom": 25, "magnetic_order": "none"}, "notes_on_the_results": {"notes": ["The plasma frequency is 4.21 eV along a, 4.03 along c and 3.88 along b, with a root mean square of 4.04. On their own k-mesh, these sums have 0.38 states per eV and atom at the Fermi level.", "The resistivity times λ is 15.1 × 10⁻¹⁶ Ω m² along a, 16.9 along c and 18.7 along b, with a harmonic mean of 16.8.", "The remaining notes are on the crystal's structure and ground state.", "Another structure of this formula, one from Alexandria in space group C2/m, lies 17 meV per atom below the crystal."]}, "run_times": {"this_property": ["r²SCAN single point with band energies, 8 runs (11 atoms, 300 k-points): from 12 s (bands at 93 k-points) to 33 s (bands at 320 k-points) on 16 vCPUs, summing to 3.1 min.", "BoltzTraP2, band interpolation and Boltzmann transport, 4 runs (11 atoms): from 7 s (6 bands, 221 irreducible k-points) to 17 s (7 bands, 1,513 irreducible k-points) on 4 vCPUs (AMD EPYC), summing to 42 s.", "Together these used 52 vCPU-minutes."]}}